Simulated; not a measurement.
{"formula": "Rb2Li2RhO4", "space_group": "C2/m", "property": "effective masses", "method": {"name": "r²SCAN without spin–orbit coupling or phonons, as the bare bands' conductivity masses, averaged over each edge's carriers at 300 K", "program": "The DFT code and BoltzTraP2 26.3.1", "known_error": "We have no test on magnets or on bands as narrow as its holes', whose masses depend strongly on the functional, and whose real carriers often hop as small polarons."}, "notes": ["A carrier's mass is the harmonic mean over directions.", "The distance to the next band is the least at one k-point, among the states within 0.1 eV of the edge.", "The masses are averaged over magnetic domains.", "A density-of-states mass is that of one band with both spins which would hold as many carriers.", "The moments are held in their order, which a real crystal may have lost at 300 K. Another order, even of nearly the same energy, can halve or double a heavy mass.", "Coordinates of k are in the reciprocal axes of the conventional cell.", "The remaining notes are on the crystal's structure and ground state.", "r²SCAN can choose the wrong magnetic order, or give one to a crystal that really has none."], "caution": "Some of these results are doubtful; see the notes after them.", "values": {"electron_mass_mₑ": 2.1, "electron_masses_by_direction_mₑ": {"along b": 1.4, "at 8° from the normal to the bc plane": 1.7, "at 8° from c": 10}, "electron_density_of_states_mass_mₑ": 2.5, "effective_density_of_conduction_states_at_300_K_per_cm3": 1e+20, "conduction_bottom_at": "near k = (0.31, 0.23, 0.39)", "distance_to_the_next_conduction_band_of_its_spin_eV": 1.77, "distance_to_the_conduction_bottom_of_the_other_spin_eV": 1.3, "hole_mass_mₑ": 3.4, "hole_masses_by_direction_mₑ": {"at 3° from a": 2.1, "along b": 2.7, "at 3° from the normal to the ab plane": 29}, "hole_density_of_states_mass_mₑ": 4.5, "effective_density_of_valence_states_at_300_K_per_cm3": 2.4e+20, "valence_top_at": "near k = (0.6, 0.27, −0.15)", "distance_to_the_next_valence_band_of_its_spin_eV": 0.42, "distance_to_the_valence_top_of_the_other_spin_eV": 0.24}, "structure": {"cell": {"a": 11.933, "b": 3.285, "c": 6.171, "beta": 107.82}, "sites": [["Rb", "4i", 0.1381, 0, 0.5571], ["Li", "4i", 0.3246, 0, 0.0048], ["Rh", "2a", 0, 0, 0], ["O", "4i", 0.1794, 0, 0.1304], ["O", "4i", 0.4851, 0, 0.1952]], "relaxed_in": "r²SCAN", "starting_structure": "a calculated one from the Alexandria database"}, "ground_state": {"method": "r²SCAN", "program": "dft", "energy_above_hull_meV_per_atom": 5, "magnetic_order": "ferromagnetic", "kind_of_order_is_decided_in_this_method": false}, "notes_on_the_results": {"notes": ["The gap of these bands, 0.13 eV, is well under HSE06's, 1.61, but HSE06 can overstate the gaps of such compounds, so either may be the nearer.", "The real crystal may be a metal, without these band edges.", "The remaining notes are on the crystal's structure and ground state.", "The magnetic order is undecided, since an order that lay near or below parallel spins in rougher runs has no final run on this structure.", "A distortion to a lower symmetry strains the crystal by up to 0.8% and shifts atoms by up to 0.02 Å, which is averaged out in the structure that is given.", "Without a U, the gap in r²SCAN of a compound with moments on an open d shell can be several times too narrow.", "The ground state leaves out spin–orbit coupling, which is strong on Rh, and can change or remove the moments, and with them the order and any gap."]}, "run_times": {"this_property": ["r²SCAN single point with band energies, 6 runs (9 atoms, 330 k-points, spin-polarised): from 19 s (bands at 279 k-points) to 36 s (bands at 235 k-points) on 16 vCPUs (Intel Xeon), summing to 2.7 min.", "BoltzTraP2, band interpolation and Boltzmann transport (9 atoms, 3 bands, 740 irreducible k-points): 16 s on 4 vCPUs (AMD EPYC).", "Together these used 45 vCPU-minutes."]}}